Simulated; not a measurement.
{"formula": "LaRhPd", "space_group": "Imma", "property": "relaxed structure and formation energy", "method": {"name": "r²SCAN", "program": "dft", "known_error": "On alloys and other crystals with few anions or none in our tests, it missed measured formation enthalpies by 0.05 eV per atom and volumes by 1.5% on average. Its competing phases and elements may have used any of our builds. Put on one zero, their energies agreed within 0.13 meV per atom in nine of ten, but about one magnetic run in fifty ended in another state."}, "notes": ["A learned potential took the relaxation's first steps, and DFT finished it. No distortion of lower symmetry was looked for, except any that an order of spins or orbitals brings, so the crystal may be unstable against one.", "The hull is built from a list of measured and predicted phases of these elements, in the same method. Most of those were relaxed by a learned potential and then loosely by DFT, which in a few left the potential's cell as it was.", "In our tests the cohesive energies of 22 transition metals missed by 0.4 eV per atom on average, and a compound carries its elements' errors in proportion.", "The states at the Fermi level are averaged over about 0.1 eV.", "The formation energy is relative to double hcp La, fcc Rh and fcc Pd (ferromagnetic in r²SCAN, unlike the real metal; the moments lower that metal by about 10 meV per Pd atom).", "Our list of phases has no other structure of this formula, so none was compared."], "values": {"formation_energy_eV_per_atom": -0.759, "energy_above_hull_meV_per_atom": 36, "cohesive_energy_eV_per_atom": 5.25, "band_gap_eV": 0.0, "states_at_fermi_level_per_eV_per_atom": 0.57, "unenhanced_sommerfeld_coefficient_mJ_per_K2_per_mol_of_atoms": 1.33, "density_g_per_cm3": 10.04, "volume_Å3_per_atom": 19.19, "magnetic_order": "none", "dimensions_of_bonding": 3, "is_polar": false, "nearest_neighbours_Å": {"Pd–Pd": 2.71, "Rh–Pd": 2.73, "La–Rh": 3.19}, "neighbours": {"La": "6 Rh (4 at 3.19 and 2 at 3.20 Å), 6 Pd (4 at 3.21 and 2 at 3.22 Å) and 4 La (2 at 3.31 and 2 at 3.38 Å)", "Rh": "4 Pd at 2.73 Å, 2 Rh at 2.75 Å and 6 La (4 at 3.19 and 2 at 3.20 Å) [icosahedron]", "Pd": "2 Pd at 2.71 Å, 4 Rh at 2.73 Å and 6 La (4 at 3.21 and 2 at 3.22 Å) [icosahedron]"}, "lowest_mixture_of_other_formulas": [{"formula": "LaRh2", "space_group": "Fd-3m", "share_of_atoms": 0.5, "formation_energy_eV_per_atom": -0.731, "structure_is_from": "the Materials Project"}, {"formula": "La3Pd5", "space_group": "Fdd2", "share_of_atoms": 0.333, "formation_energy_eV_per_atom": -0.879, "structure_is_by_analogy": true}, {"formula": "LaPd3", "space_group": "Pm-3m", "share_of_atoms": 0.167, "formation_energy_eV_per_atom": -0.82, "structure_is_from": "the Materials Project"}], "energy_above_that_mixture_meV_per_atom": 36}, "structure": {"cell": {"a": 5.411, "b": 5.498, "c": 7.743}, "sites": [["La", "4e", 0, 0.25, 0.6274], ["Rh", "4a", 0, 0, 0], ["Pd", "4c", 0.25, 0.25, 0.25]], "relaxed_in": "r²SCAN", "before_relaxation": {"source": "a calculated one from the Alexandria database", "space_group": "Imma", "cell": {"a": 5.447, "b": 5.535, "c": 7.786}, "sites": [["La", "4e", 0, 0.25, 0.6275], ["Rh", "4a", 0, 0, 0], ["Pd", "4c", 0.25, 0.25, 0.25]]}}, "notes_on_the_results": {"notes": ["No lower state came from starting with parallel or opposed spins."]}, "run_times": {"relaxation_and_ground_state": ["The learned potential PET-MAD, first guess at the structure, which DFT may not use (6 atoms): 13 s on 4 vCPUs (AMD EPYC).", "r²SCAN single point, 10 runs: from 6 s (6 atoms, 300 k-points, light settings) to 26 s (12 atoms, 150 k-points, spin-polarised, light settings) on 4 vCPUs (AMD EPYC), summing to 2.3 min.", "r²SCAN single point, 2 runs (12 atoms, 192 k-points, spin-polarised, light settings): 15 to 20 s each on 16 vCPUs (AMD EPYC).", "r²SCAN relaxation (6 atoms, 7×7×7 k-mesh, 5 steps): 18 s on 4 vCPUs (AMD EPYC).", "r²SCAN single point with band energies (6 atoms, 384 k-points, bands at 280 k-points): 10 s on 16 vCPUs (AMD EPYC).", "Together these used 23 vCPU-minutes."]}}